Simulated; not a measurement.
{"material": "amorphous Si₆₄La₂₈Al₈ oxynitride with 31% N", "family": "silicate glasses and oxynitrides", "design": {"base": "Si", "second": "Al", "second_percent": 8, "third": "La", "third_percent": 28, "fourth": null, "fourth_percent": 0, "nitrogen": 31}, "nominal_atomic_percent": {"Al": 3.11, "La": 10.87, "N": 18.96, "O": 42.21, "Si": 24.85}, "method": "One cell of this glass, which learned potentials quenched from the melt and DFT then relaxed. One cell's values scatter about the glass's. Springs kept the hot anions from pairing. So fast a quench leaves more disorder than a real glass has, and the composition may really crystallise or unmix. VASP then calculated the cells in r²SCAN+rVV10 at one k-point, without spin. A cell counts as relaxed if no force is over 0.15 eV/Å. A learned potential proposes how the ions follow a strain or a field, and directions in which it slides are pinned. That can leave one cell's modulus a fifth too high. The moduli are Voigt's averages, an upper bound. Neighbours are counted within 1.32 times the cation's usual distance to its three nearest anions, and their means are over the cations. The mean bond length averages each kind of bond's median. The formation energy is from the elements' crystals and molecules, whose runs had their own cutoff and k-meshes, with no correction. The electrons' responses are plain r²SCAN's. The spectrum is of independent electrons on a finer mesh, with the empty bands raised by HSE06's shift. Tauc's line is fitted where α is 30,000 to 200,000 per cm, and no gap is given where it ends well below the cells' lowest transitions. The index is at 633 nm, from ε∞ in a finite field, with that spectrum's dispersion.", "check_against_measurements": {"summary": "Against measurements on dense films and bulk glasses of oxides and oxynitrides, this method's mean error, and its root-mean-square error in a change, were: density 1% low and 5% (45 cases); Young's modulus 18% low and 21% (29 cases); index 1% high and 3% (34 cases); dielectric constant κ 3% low and 37% (76 cases); Tauc gap 13% low and 23% (31 cases, and 1 with no value). Over amorphous materials of all sorts, they were 1% high and 2% for 50 bond lengths, and 1% high and 13% for 53 coordination numbers. No formation energy or thermal conductivity was compared.", "properties": {"density": {"bar": "met", "least_change_taken_as_resolved": "12%"}, "Young's modulus": {"bar": "missed, with an error in a change of 21% (23% among films), against a bar of 11% and 64% for predicting no change", "least_change_taken_as_resolved": "26%"}, "refractive index": {"bar": "missed, with an error in a change of 4.1% among films, against a bar of 3.5% and 19% for predicting no change", "least_change_taken_as_resolved": "7%"}, "dielectric constant κ": {"bar": "missed, with an error in a change of 37% (45% among films), against a bar of 15% and 90% for predicting no change", "least_change_taken_as_resolved": "45%"}, "Tauc gap": {"bar": "missed, with an error in a change of 23%, against a bar of 9% and 39% for predicting no change", "least_change_taken_as_resolved": "26%"}, "mean bond length": {"bar": "missed, with an error in a change of 2.7% among films, against a bar of 2% and 22% for predicting no change", "least_change_taken_as_resolved": "4%"}, "mean coordination number": {"bar": "missed, with an error in a change of 13% (15% among films), against a bar of 10% and 69% for predicting no change", "least_change_taken_as_resolved": "17%"}}}, "atoms_in_the_cell": {"Al": 4, "La": 11, "N": 19, "O": 42, "Si": 24}, "density_g_per_cm3": 4.05, "youngs_modulus_gpa": 103.608, "mean_coordination": 4.872, "mean_bond_length_angstrom": 2.038, "formation_energy_ev_per_atom": -2.587, "bulk_modulus_gpa": 76.28, "shear_modulus_gpa": 40.674, "failures": [], "structure_from_the_learned_potential": {"cubic_cell_side_angstrom": 11.02, "positions_angstrom": {"Al": [[5.281, 8.814, 7.637], [4.146, 7.44, 1.468], [6.905, 1.097, 0.195], [8.877, 0.509, 9.161]], "La": [[4.475, 5.766, 5.786], [7.294, 8.237, 1.394], [3.465, 1.136, 1.165], [10.474, 9.959, 2.725], [7.194, 2.789, 7.374], [6.01, 4.036, 0.046], [0.011, 3.171, 2.685], [10.649, 0.53, 6.257], [1.054, 6.803, 0.282], [1.952, 10.188, 9.223], [1.94, 3.182, 9.589]], "N": [[7.29, 5.667, 2.002], [9.65, 9.282, 6.874], [7.998, 6.127, 4.745], [6.681, 5.496, 7.22], [6.508, 2.234, 1.61], [6.015, 1.74, 9.686], [3.299, 9.462, 4.188], [2.429, 6.764, 4.724], [3.11, 3.329, 5.354], [1.755, 2.332, 7.224], [10.509, 10.865, 9.791], [10.001, 5.461, 2.935], [0.824, 7.213, 7.191], [3.71, 3.307, 0.324], [7.418, 6.725, 9.822], [4.765, 7.632, 3.258], [4.867, 10.141, 8.857], [10.628, 7.244, 5.055], [6.283, 3.91, 4.107]], "O": [[6.111, 10.493, 0.404], [10.37, 1.124, 1.6], [3.297, 1.161, 9.432], [0.843, 4.869, 5.852], [5.006, 8.504, 5.919], [1.499, 5.484, 9.423], [5.136, 8.188, 0.221], [7.251, 10.544, 6.295], [0.457, 9.107, 0.488], [7.92, 3.654, 9.514], [5.068, 7.272, 8.438], [0.298, 2.549, 4.946], [9.19, 4.064, 0.806], [9.908, 5.309, 9.645], [6.308, 9.842, 3.931], [9.148, 6.604, 7.204], [3.272, 0.698, 5.416], [8.953, 9.552, 0.659], [4.639, 1.731, 7.341], [1.781, 10.153, 6.746], [4.573, 1.988, 3.371], [3.055, 5.844, 7.435], [9.043, 1.418, 7.697], [3.452, 10.061, 0.13], [2.265, 7.86, 9.389], [3.549, 4.438, 2.937], [8.925, 10.836, 4.262], [6.85, 1.372, 4.405], [1.489, 4.619, 1.224], [0.934, 10.673, 4.378], [9.344, 6.704, 0.613], [3.874, 5.867, 0.805], [1.281, 1.301, 0.013], [8.768, 4.03, 6.373], [8.617, 1.211, 10.745], [7.045, 8.258, 7.49], [9.006, 8.055, 3.061], [2.151, 2.266, 2.879], [10.515, 2.722, 10.124], [2.467, 7.791, 2.058], [7.888, 10.173, 8.83], [9.999, 8.021, 9.647]], "Si": [[1.363, 3.356, 5.873], [9.462, 6.748, 3.943], [1.96, 6.627, 8.34], [4.929, 9.695, 10.586], [3.123, 4.502, 1.329], [10.263, 7.733, 6.709], [10.146, 9.392, 10.605], [2.311, 10.415, 5.22], [3.258, 1.942, 6.448], [6.616, 6.774, 8.343], [1.062, 6.481, 5.625], [9.056, 6.686, 9.958], [10.617, 1.193, 10.989], [4.806, 0.941, 8.87], [3.343, 3.001, 3.694], [4.974, 8.975, 4.358], [7.133, 5.2, 3.611], [9.336, 3.862, 10.181], [7.378, 10.886, 4.69], [2.98, 7.844, 3.625], [6.191, 2.409, 3.263], [8.947, 5.463, 1.641], [8.079, 9.539, 7.365], [8.19, 5.521, 6.397]]}}, "structure_relaxed_by_dft": {"cubic_cell_side_angstrom": 11.002, "positions_angstrom": {"Al": [[5.284, 8.82, 7.603], [4.084, 7.488, 1.425], [6.91, 1.107, 0.222], [8.839, 0.515, 9.152]], "La": [[4.48, 5.781, 5.854], [7.25, 8.233, 1.44], [3.534, 1.173, 1.128], [10.472, 9.925, 2.73], [7.188, 2.777, 7.295], [6.048, 4.061, 0.026], [11.0, 3.158, 2.67], [10.658, 0.525, 6.266], [0.998, 6.759, 0.318], [1.944, 10.166, 9.261], [1.943, 3.188, 9.557]], "N": [[7.254, 5.635, 2.003], [9.654, 9.267, 6.879], [7.979, 6.139, 4.735], [6.677, 5.468, 7.2], [6.52, 2.247, 1.632], [6.018, 1.74, 9.687], [3.31, 9.445, 4.203], [2.462, 6.738, 4.731], [3.106, 3.32, 5.336], [1.742, 2.317, 7.201], [10.48, 10.843, 9.772], [9.974, 5.458, 2.911], [0.836, 7.17, 7.183], [3.741, 3.35, 0.272], [7.357, 6.679, 9.815], [4.76, 7.651, 3.201], [4.876, 10.134, 8.845], [10.629, 7.238, 5.038], [6.266, 3.907, 4.154]], "O": [[6.08, 10.502, 0.434], [10.386, 1.1, 1.592], [3.307, 1.163, 9.421], [0.833, 4.849, 5.797], [5.046, 8.498, 5.885], [1.443, 5.47, 9.453], [5.14, 8.168, 0.19], [7.231, 10.501, 6.286], [0.417, 9.082, 0.503], [7.916, 3.627, 9.446], [5.032, 7.25, 8.348], [0.295, 2.519, 4.921], [9.14, 4.058, 0.776], [9.875, 5.314, 9.616], [6.323, 9.84, 3.888], [9.139, 6.594, 7.192], [3.297, 0.679, 5.432], [8.894, 9.547, 0.665], [4.647, 1.756, 7.334], [1.813, 10.134, 6.785], [4.575, 1.975, 3.377], [3.023, 5.739, 7.485], [9.01, 1.393, 7.669], [3.459, 10.03, 0.161], [2.24, 7.831, 9.403], [3.569, 4.427, 2.896], [8.929, 10.827, 4.262], [6.848, 1.383, 4.436], [1.466, 4.568, 1.223], [0.941, 10.605, 4.408], [9.293, 6.7, 0.607], [3.745, 5.928, 0.773], [1.3, 1.285, 10.975], [8.771, 4.025, 6.328], [8.614, 1.226, 10.737], [7.047, 8.23, 7.49], [8.993, 8.05, 3.053], [2.156, 2.27, 2.852], [10.511, 2.722, 10.1], [2.408, 7.819, 2.078], [7.865, 10.147, 8.829], [9.932, 8.019, 9.627]], "Si": [[1.354, 3.34, 5.851], [9.454, 6.74, 3.935], [1.938, 6.59, 8.359], [4.935, 9.682, 10.562], [3.108, 4.512, 1.3], [10.267, 7.717, 6.702], [10.091, 9.383, 10.592], [2.331, 10.377, 5.246], [3.254, 1.941, 6.439], [6.591, 6.751, 8.32], [1.075, 6.462, 5.608], [9.001, 6.677, 9.932], [10.615, 1.185, 10.959], [4.815, 0.947, 8.859], [3.347, 3.0, 3.677], [4.984, 8.967, 4.323], [7.122, 5.182, 3.619], [9.323, 3.855, 10.136], [7.38, 10.872, 4.689], [2.98, 7.837, 3.626], [6.185, 2.415, 3.283], [8.909, 5.45, 1.63], [8.081, 9.516, 7.363], [8.187, 5.517, 6.374]]}}, "run_times": ["melt and quench on the learned potential PET-MAD-S 1.6 (with VASP's single points, to correct its pressure), 6 runs (98 to 103 atoms): 7,264 to 8,585 s each on 4 vCPUs (AMD EPYC).", "r²SCAN+rVV10 relaxation in VASP, 6 runs (98 to 103 atoms): 549 to 1,839 s each on 16 vCPUs (AMD EPYC).", "r²SCAN response to a field in VASP, 4 runs (98 to 103 atoms): 2,253 to 3,678 s each on 16 vCPUs (AMD EPYC).", "r²SCAN response to a field in VASP (again, by damped steps, as the Born charges had missed their sum rule), 2 runs (103 atoms): 2,544 to 3,532 s each on 16 vCPUs (AMD EPYC, Intel Xeon).", "r²SCAN+rVV10 force constants in VASP, 4 runs (98 to 103 atoms): 754 to 1,292 s each on 16 vCPUs (AMD EPYC).", "r²SCAN+rVV10 elastic constants in VASP, 6 runs (98 to 103 atoms): 1,453 to 2,082 s each on 16 vCPUs (AMD EPYC).", "HSE06 levels in VASP, 4 runs (98 to 103 atoms): 138 to 309 s each on 16 vCPUs (AMD EPYC).", "r²SCAN optical spectrum in VASP, 4 runs (98 to 103 atoms): 1,005 to 1,449 s each on 16 vCPUs (AMD EPYC, Intel Xeon)."]}